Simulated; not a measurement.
{"title": "Selective deposition: binding and first reactions of HfCp₂Me₂ [bis(cyclopentadienyl)dimethylhafnium] on methylated amorphous SiO₂ (a model of SiOCH), with 2.8 Si–CH₃ and 1.4 OH per nm²", "notation": "A star marks what is bound to the surface. Cp is cyclopentadienyl and Me is methyl.", "series": [{"series": "Selective deposition: HfCp₂Me₂ [bis(cyclopentadienyl)dimethylhafnium] on each surface", "what_changes": "the surface"}, {"series": "Selective deposition: each precursor on methylated amorphous SiO₂ (a model of SiOCH), with 2.8 Si–CH₃ and 1.4 OH per nm²", "what_changes": "the precursor"}], "method": {"slab": "The slab was cut from a glass that the learned potential PET-MAD-S 1.6 quenched from the melt, and that r²SCAN+rVV10 relaxed to zero stress. Its lower part is held, and the cut bonds there are capped with H or OH. That potential chose which silanols to condense, and CH₃ then took the place of four of the six OH that were left. One OH lies in the open, and the other is sheltered, on a Si that also bears a CH₃. r²SCAN+rVV10 relaxed that, and found none of a learned potential's annealed forms lower. For this record DFT relaxed all but the 34 held atoms of the slab's 109 (Si₂₉C₄H₂₀O₅₆), in a periodic cell of 12.05 by 12.04 Å at 91° (1.45 nm²) that is 32.5 Å high.", "dft": "Plane-wave PAW DFT, with a cutoff of 540 eV (around which the plane waves fade out), the Γ point alone, Gaussian smearing of 0.01 eV and a dipole correction. Each gas is one molecule in a box, at the same cutoff. Structures were converged on r²SCAN+rVV10's own forces, to 0.03 eV/Å unless a doubt says otherwise, by our optimiser, in which a learned potential only chooses the next point. Each energy is then a single point with a search for lower electronic states, magnetic ones included. The values in HSE06-D3(BJ), optB88-vdW, rev-vdW-DF2 and ωB97M-V are such single points on r²SCAN+rVV10's structures, and not those methods' own minima or saddles.", "search_for_poses": "Poses of the whole molecule were proposed by the learned potential PET-MAD-S 1.6.0 and another learned potential, from 240 starts and by brief heating. DFT relaxed 7 of the lowest. The bound state is the lowest that stayed whole, of those and of the reactions' own starts, and a lower one may exist.", "search_for_reactions": "The sorts of reaction were chosen by rule, from the molecule's groups and the face's sites. Each was searched with the potential PET-MAD (PET-MAD-S 1.6, learned from r²SCAN without spin), with D3(BJ) added, from many docked starts at a few sites of each kind and from the lowest poses, by climbing from half-made bonds and by driving them. A second search with a learned potential proposed further paths. DFT followed the likeliest paths of the likeliest sorts, going by their tops and by how firmly their products are held. A product is its own path's, and a lower one may lie at another site. A saddle has a negative curvature in DFT, and was followed down on both sides. No barrier was searched for between the gas, the bound state and a path's own start. A lower path, or another reaction altogether, may exist.", "warnings": "The optimiser's points go through the program's interface for dynamics, which can warn of a trajectory's energy whenever the search jumps to an unrelated structure. A real change of electronic state at a given structure shows against its single point, and is then listed as a doubt.", "states": "All of these are r²SCAN+rVV10's, unless a key names another method. An atom's number is its place in the cell, and a bonded neighbour is any atom within about 1.3 times the sum of the covalent radii, which at a saddle can be a mere contact. Energies count from the surface before the step, with any arriving gas far away. An imaginary wavenumber is from DFT's curvature along a direction that the optimiser's model gave, so its size is a lower limit. A slab's gap and edges are those of the whole thin slab at its k-points, surface states and underside included, so they aren't the material's own. Where a molecule has no bound empty level, its LUMO is a state of its box. The dipole is the whole cell's, and is positive where its positive end is on top. Lists of vibrations hold the other atoms still, and so can give a smaller imaginary one. Positions are those of the molecule and the atoms that hold it, with the vacuum along +z."}, "known_errors": ["This method's transition states missed our check against measurements: r²SCAN+rVV10 put 18 of 19, mostly of small molecules on silicon and metals, lower against the gas than experiments do, and was off by 0.38 eV on average (76% of their mean size, or 3.7 decades in a rate at 250 °C), and rev-vdW-DF2 by 0.30 eV (59%). A second check judged r²SCAN+rVV10's mean errors by pass marks that we fixed beforehand. Its measurements are mostly of small molecules, and its desorptions mostly of weakly bound ones, near 200 K. The 55 free-energy barriers to desorption from metals were 22% off, mostly too high, which passes, but is no better than guessing one value for all (rev-vdW-DF2 was 30% off, mostly too low, and misses). Without Au and Ag r²SCAN+rVV10's error is 32%, which would miss. The 31 on bare oxides and graphite were 18% off, which passes (rev-vdW-DF2 was 29% off, and misses). The 20 prefactors of desorption were 1.5 decades off, mostly too high, which only just passes, but is no better than guessing one value for all. The 16 free-energy barriers to a first reaction on metals were 26% off, mostly too low, which misses (rev-vdW-DF2 was 26% off, mostly too low, and misses). The 14 free-energy barriers to a layer's decomposition on metals were 51% off, mostly too high, which misses, and is no better than guessing one value for all (rev-vdW-DF2 was 50% off, and misses). The worst was four times too high, in a perfect layer that left its fragments no free site, and 3 more layers gave no value. The 10 chances that a precursor reacts at a collision were 4.2 decades off, too high in 8, which misses, and is no better than guessing one value for all (rev-vdW-DF2 was 4.0 decades off, too high in 8, and misses). About half of those references are our estimates from the dose that saturates a face, whereas the calculation is for its best site. The 12 chances that H₂ or CH₄ reacts at a collision with a metal were 1.6 decades off, too high in 12, which passes (rev-vdW-DF2 was 1.0 decades off, too high in 10, and passes). The 43 full layers' densities were 27% off, which misses. On metals the outcome was right for 42 of 43 molecules that react on heating, and 18 of 27 that leave whole, which misses. Another 5 of its slowest cases hadn't ended. No rate was checked for a precursor of Mo, Ru or Hf, on a native oxide, or for any precursor on a layer.", "In r²SCAN+rVV10, 39 bound states moved by 0.02 eV on average (1% of the binding), and by 0.2 eV at most. The tops of 34 fastest reactions moved by 0.11 eV (11% of the barrier): four were lower by 0.1 to 0.5 eV, and three were higher, the worst by 0.8 and 1.2 eV. Once a slower reaction's top fell by 0.5 eV, which made it the fastest. Both searches share their potentials and their rules for sites, so they can miss the same path.", "Outside the rates, energies are electronic ones, extrapolated to no smearing, with no zero-point, thermal or entropy terms and no spin–orbit coupling. They hold for this slab and coverage, and the slab's size wasn't varied for this case.", "The face is one ideal slab, without steps, defects or impurities other than any that its description names, and it carries one such molecule in each cell.", "These are calculated steps on ideal slabs, and no forecast of whether or where a film grows, even where the methods agree. A rule that we built on such steps called 22 of 50 published cases of selective deposition rightly (44%), where always saying “no selectivity” gets 25.", "The SiOCH slab may not be in its lowest form. "], "doubts": ["This is one patch of 1.5 nm² of one glass, whose sites differ from each other and from other patches'. It has strained small rings, and hollows about 5 Å deep. Its methyls are all on top, where a real low-k film also has them inside, and often pores."], "binding": {"value": {"quantity": "adsorption energy, which is negative where it binds. With its sign turned it's the barrier to desorption, if none lies in the way of adsorption", "eV": {"r²SCAN+rVV10": -0.75, "HSE06-D3(BJ)": -0.88, "optB88-vdW": -0.93, "rev-vdW-DF2": -0.67, "ωB97M-V": -0.83}, "agreement": "The slab's 5 methods with dispersion agree on the sign, and span 0.26 eV, or 35% of r²SCAN+rVV10's value."}, "relaxed_poses_above_the_lowest_in_r²SCAN+rVV10_eV": "0.00, 0.02, 0.03, 0.06, 0.09, 0.47, 0.51. These are the relaxations' own energies, before any search for a lower magnetic state.", "held_by": "no bond or hydrogen bond, going by distances", "shortest_distances_Å": {"its H to the face's H": 1.82}, "states": {"the surface alone": {"bonded_neighbours_Å": {"H107": "O106 0.96"}, "bader_charges_e": {"H107": 0.61}, "gap_eV": {"r²SCAN+rVV10": 6.29, "HSE06-D3(BJ)": 7.33}, "band_edges_from_the_vacuum_eV": {"r²SCAN+rVV10": {"highest_filled": -7.73, "lowest_empty": -1.43}, "HSE06-D3(BJ)": {"highest_filled": -8.57, "lowest_empty": -1.24}}, "dipole_e_Å": -0.13}, "the free molecule": {"bonded_neighbours_Å": {"Hf110": "12 C at 2.24 to 2.53", "C131": "H132 1.10, H133 1.10, H134 1.10, Hf110 2.24", "H132": "C131 1.10"}, "bader_charges_e": {"Hf110": 2.17, "C131": -0.46, "H132": -0.03}, "homo_lumo_gap_eV": {"r²SCAN+rVV10": 4.42, "HSE06-D3(BJ)": 5.3}}, "the bound molecule": {"bonded_neighbours_Å": {"H107": "O106 0.97", "Hf110": "12 C at 2.24 to 2.54", "C131": "H133 1.09, H134 1.10, H132 1.10, Hf110 2.26", "H132": "C131 1.10"}, "bader_charges_e": {"H107": 0.62, "Hf110": 2.18, "C131": -0.46, "H132": -0.04, "sum over the atoms from the gas": 0.02}, "gap_eV": {"r²SCAN+rVV10": 4.38, "HSE06-D3(BJ)": 5.13}, "dipole_e_Å": -0.22}}, "vibrations": {"method": "r²SCAN+rVV10, harmonic, with imaginary wavenumbers written as negative", "moving_atoms": "C12H16Hf", "zero_point_energy_less_the_reactants_eV": 0.04, "wavenumbers_per_cm": [3247, 3243, 3239, 3233, 3231, 3229, 3219, 3216, 3214, 3210, 3085, 3064, 3059, 3053, 2981, 2964, 1470, 1468, 1467, 1465, 1461, 1446, 1438, 1436, 1396, 1394, 1392, 1390, 1286, 1283, 1167, 1151, 1150, 1127, 1090, 1087, 1082, 1079, 1040, 1038, 1035, 1028, 936, 925, 921, 911, 865, 863, 861, 859, 845, 835, 826, 823, 820, 808, 645, 633, 632, 629, 623, 597, 555, 499, 471, 444, 315, 301, 294, 288, 284, 261, 252, 239, 220, 198, 157, 142, 139, 82, 74, 59, 56, 44, 31, 26, 15]}, "positions_Å": "O106 -1.06 12.95 15.84; H107 -0.60 12.21 16.27; Hf110 2.58 12.56 18.52; C111 2.22 15.05 18.46; C112 3.51 14.79 17.95; C113 3.37 14.09 16.72; C114 1.99 13.93 16.47; C115 1.28 14.50 17.55; H116 1.99 15.54 19.39; H117 4.44 15.07 18.41; H118 4.16 13.75 16.07; H119 1.54 13.44 15.62; H120 0.20 14.51 17.66; C121 4.83 11.60 18.09; C122 4.89 12.19 19.38; C123 4.05 11.43 20.23; C124 3.47 10.39 19.47; C125 3.96 10.49 18.14; H126 5.35 11.96 17.21; H127 5.47 13.04 19.66; H128 3.87 11.62 21.28; H129 2.76 9.67 19.82; H130 3.68 9.87 17.31; C131 0.97 11.26 17.62; H132 0.03 11.74 17.91; H133 0.94 10.23 17.99; H134 1.03 11.18 16.52; C135 1.47 12.91 20.44; H136 2.01 13.52 21.18; H137 1.25 11.96 20.93; H138 0.52 13.42 20.25"}, "reactions": [{"sort": "exchange of its Me with the face's O–H", "equation": "O–H* + HfCp₂Me₂ → O–Hf(C₅H₅)₂Me* + CH₄", "reacting_bonds": {"where_the_path's_search_began": "at an OH bonded to one Si, with that group's own hydrogen", "bonds_to_form": ["H107–C131", "Hf110–O106"], "bonds_to_break": ["O106–H107", "Hf110–C131"]}, "outcome": "One saddle was found on the path.", "values": [{"quantity": "barrier, from the bound molecule to the highest saddle", "eV": {"r²SCAN+rVV10": 0.41, "HSE06-D3(BJ)": 0.47, "optB88-vdW": 0.41, "rev-vdW-DF2": 0.42, "ωB97M-V": 0.48}, "agreement": "The slab's 5 methods with dispersion span 0.07 eV, or 17% of r²SCAN+rVV10's value."}, {"quantity": "energy of the highest saddle, from the reactants apart", "eV": {"r²SCAN+rVV10": -0.34, "HSE06-D3(BJ)": -0.41, "optB88-vdW": -0.52, "rev-vdW-DF2": -0.25, "ωB97M-V": -0.35}, "agreement": "The slab's 5 methods with dispersion agree on the sign, and span 0.27 eV, or 79% of r²SCAN+rVV10's value."}, {"quantity": "reaction energy with all the products on the surface, from the reactants apart", "eV": {"r²SCAN+rVV10": -2.77, "HSE06-D3(BJ)": -2.89, "optB88-vdW": -3.03, "rev-vdW-DF2": -2.68, "ωB97M-V": -2.84}, "agreement": "The slab's 5 methods with dispersion agree on the sign, and span 0.35 eV, or 13% of r²SCAN+rVV10's value."}, {"quantity": "reaction energy with the by-product in the gas, from the reactants apart", "eV": {"r²SCAN+rVV10": -2.61, "HSE06-D3(BJ)": -2.71, "optB88-vdW": -2.8, "rev-vdW-DF2": -2.53, "ωB97M-V": -2.66}, "agreement": "The slab's 5 methods with dispersion agree on the sign, and span 0.27 eV, or 10% of r²SCAN+rVV10's value."}, {"quantity": "desorption energy of the by-product, which includes the surface's relaxation afterwards, with no barrier searched for", "eV": {"r²SCAN+rVV10": 0.16, "HSE06-D3(BJ)": 0.18, "optB88-vdW": 0.22, "rev-vdW-DF2": 0.16, "ωB97M-V": 0.18}, "agreement": "The slab's 5 methods with dispersion agree on the sign, and span 0.06 eV, or 38% of r²SCAN+rVV10's value."}], "states": [{"state": "the path's start", "is": "a minimum", "energy_eV": -0.68, "lengths_Å": {"H107–C131": 2.19, "Hf110–O106": 3.64, "O106–H107": 0.97, "Hf110–C131": 2.27}, "bonded_neighbours_Å": {"O106": "H107 0.97, Si71 1.61", "H107": "O106 0.97", "Hf110": "12 C at 2.25 to 2.53", "C131": "H132 1.09, H133 1.10, H134 1.10, Hf110 2.27"}, "bader_charges_e": {"O106": -1.48, "H107": 0.63, "Hf110": 2.18, "C131": -0.49, "sum over the atoms from the gas": 0.03}, "gap_eV": {"r²SCAN+rVV10": 4.39, "HSE06-D3(BJ)": 5.13}, "dipole_e_Å": -0.23}, {"state": "the saddle", "is": "a saddle", "energy_eV": -0.34, "lengths_Å": {"H107–C131": 1.55, "Hf110–O106": 2.5, "O106–H107": 1.09, "Hf110–C131": 2.42}, "angles_deg": {"O106–H107–C131": 167, "Hf110–C131–H107": 64, "H107–O106–Hf110": 64, "C131–Hf110–O106": 64}, "imaginary_wavenumber_per_cm": 206, "bonded_neighbours_Å": {"O106": "H107 1.09, Si71 1.60, Hf110 2.50", "H107": "O106 1.09, Hf110 2.24", "Hf110": "H107 2.24, 12 C at 2.28 to 2.56, O106 2.50", "C131": "H134 1.09, H132 1.09, H133 1.10, Hf110 2.42"}, "bader_charges_e": {"O106": -1.52, "H107": 0.55, "Hf110": 2.21, "C131": -0.51}, "gap_eV": {"r²SCAN+rVV10": 4.33, "HSE06-D3(BJ)": 5.04}, "dipole_e_Å": -0.23}, {"state": "the path's end", "is": "a minimum", "energy_eV": -2.77, "lengths_Å": {"H107–C131": 1.09, "Hf110–O106": 1.97, "O106–H107": 6.18, "Hf110–C131": 5.95}, "bonded_neighbours_Å": {"O106": "Si71 1.59, Hf110 1.97", "H107": "C131 1.09", "Hf110": "O106 1.97, 11 C at 2.25 to 2.53", "C131": "H133 1.09, H132 1.09, H134 1.09, H107 1.09"}, "bader_charges_e": {"O106": -1.52, "H107": -0.01, "Hf110": 2.29, "C131": 0.0}, "gap_eV": {"r²SCAN+rVV10": 4.4, "HSE06-D3(BJ)": 5.2}, "dipole_e_Å": 0.06}, {"state": "the surface after the step", "is": "a minimum", "lengths_Å": {"Hf110–O106": 1.97}, "bonded_neighbours_Å": {"O106": "Si71 1.59, Hf110 1.97", "Hf110": "O106 1.97, 11 C at 2.25 to 2.54"}, "bader_charges_e": {"O106": -1.52, "Hf110": 2.29}, "gap_eV": {"r²SCAN+rVV10": 4.4, "HSE06-D3(BJ)": 5.2}, "band_edges_from_the_vacuum_eV": {"r²SCAN+rVV10": {"highest_filled": -5.74, "lowest_empty": -1.33}, "HSE06-D3(BJ)": {"highest_filled": -6.17, "lowest_empty": -0.97}}, "dipole_e_Å": 0.06}, {"state": "the leaving gas", "is": "a molecule of CH₄", "lengths_Å": {"H107–C131": 1.09}, "bonded_neighbours_Å": {"H107": "C131 1.09", "C131": "H107 1.09, H133 1.09, H132 1.09, H134 1.09"}, "bader_charges_e": {"H107": -0.01, "C131": 0.02}, "homo_lumo_gap_eV": {"r²SCAN+rVV10": 9.74, "HSE06-D3(BJ)": 10.18}}], "vibrations_at_its_top": {"method": "r²SCAN+rVV10, harmonic, with imaginary wavenumbers written as negative", "moving_atoms": "C12H17HfO", "zero_point_energy_less_the_reactants_eV": 0.01, "wavenumbers_per_cm": [3264, 3250, 3244, 3243, 3237, 3230, 3224, 3218, 3216, 3214, 3112, 3074, 3065, 3060, 2986, 2985, 1920, 1477, 1476, 1469, 1465, 1460, 1456, 1432, 1417, 1403, 1399, 1396, 1393, 1289, 1284, 1236, 1190, 1156, 1154, 1104, 1095, 1086, 1084, 1083, 1042, 1040, 1037, 1036, 1033, 928, 924, 920, 912, 864, 863, 862, 860, 838, 831, 823, 821, 812, 808, 792, 693, 634, 628, 626, 622, 615, 530, 481, 459, 410, 335, 307, 296, 286, 283, 275, 260, 255, 245, 239, 230, 219, 171, 143, 137, 86, 74, 74, 45, 36, 30, 16, -122]}, "positions_Å": {"the saddle": "Si71 10.30 0.72 14.53; O106 11.16 0.86 15.87; H107 10.86 1.53 16.66; Hf110 12.43 0.68 18.01; C111 14.10 2.57 17.59; C112 14.79 1.56 18.31; C113 14.86 0.42 17.49; C114 14.19 0.70 16.28; C115 13.74 2.05 16.34; H116 13.85 3.56 17.97; H117 15.18 1.66 19.31; H118 15.34 -0.51 17.75; H119 14.03 0.03 15.46; H120 13.18 2.55 15.57; C121 11.51 -1.58 17.33; C122 12.76 -1.83 17.91; C123 12.69 -1.47 19.28; C124 11.38 -1.02 19.54; C125 10.65 -1.06 18.33; H126 11.25 -1.73 16.29; H127 13.62 -2.22 17.39; H128 13.49 -1.53 19.99; H129 11.01 -0.67 20.49; H130 9.62 -0.76 18.19; C131 10.64 2.31 17.99; H132 9.99 1.92 18.77; H133 9.97 2.77 17.25; H134 11.21 3.14 18.40; C135 12.51 1.57 20.10; H136 12.84 2.61 20.10; H137 13.20 1.03 20.76; H138 11.53 1.55 20.59", "the surface after the step": "Si71 10.34 0.70 14.51; O106 11.25 0.84 15.80; Hf110 11.97 0.55 17.61; C111 13.58 2.42 18.11; C112 14.00 1.32 18.89; C113 14.45 0.31 18.00; C114 14.28 0.78 16.68; C115 13.76 2.10 16.75; H116 13.18 3.35 18.49; H117 13.97 1.26 19.96; H118 14.83 -0.66 18.28; H119 14.52 0.25 15.78; H120 13.49 2.71 15.90; C121 10.92 -1.74 17.27; C122 12.13 -1.92 17.97; C123 11.99 -1.34 19.26; C124 10.69 -0.78 19.33; C125 10.04 -1.02 18.10; H126 10.72 -2.06 16.26; H127 13.00 -2.43 17.59; H128 12.73 -1.32 20.03; H129 10.28 -0.24 20.17; H130 9.05 -0.68 17.83; C135 10.68 2.11 18.59; H136 10.78 3.05 18.04; H137 10.93 2.32 19.64; H138 9.63 1.82 18.56"}}, {"sort": "exchange of its C₅H₅ with the face's O–H", "equation": "O–H* + HfCp₂Me₂ → O–Hf(C₅H₅)Me₂* + CpH", "reacting_bonds": {"where_the_path's_search_began": "at an OH bonded to one Si, with that group's own hydrogen", "bonds_to_form": ["H107–C114", "Hf110–O106"], "bonds_to_break": ["O106–H107"], "bonds_free_to_break_or_stay": ["Hf110–C111", "Hf110–C112", "Hf110–C113", "Hf110–C114", "Hf110–C115"]}, "outcome": "Two saddles were found on the path.", "values": [{"quantity": "barrier, from the bound molecule to the highest saddle", "eV": {"r²SCAN+rVV10": 1.16, "HSE06-D3(BJ)": 1.22, "optB88-vdW": 1.08, "rev-vdW-DF2": 1.15, "ωB97M-V": 1.32}, "agreement": "The slab's 5 methods with dispersion span 0.24 eV, or 21% of r²SCAN+rVV10's value."}, {"quantity": "energy of the highest saddle, from the reactants apart", "eV": {"r²SCAN+rVV10": 0.41, "HSE06-D3(BJ)": 0.35, "optB88-vdW": 0.15, "rev-vdW-DF2": 0.48, "ωB97M-V": 0.49}, "agreement": "The slab's 5 methods with dispersion agree on the sign, and span 0.34 eV, or 83% of r²SCAN+rVV10's value."}, {"quantity": "reaction energy with all the products on the surface, from the reactants apart", "eV": {"r²SCAN+rVV10": -0.81, "HSE06-D3(BJ)": -1.02, "optB88-vdW": -1.22, "rev-vdW-DF2": -0.8, "ωB97M-V": -0.9}, "agreement": "The slab's 5 methods with dispersion agree on the sign, and span 0.42 eV, or 52% of r²SCAN+rVV10's value."}, {"quantity": "reaction energy with the by-product in the gas, from the reactants apart", "eV": {"r²SCAN+rVV10": -0.35, "HSE06-D3(BJ)": -0.5, "optB88-vdW": -0.62, "rev-vdW-DF2": -0.4, "ωB97M-V": -0.37}, "agreement": "The slab's 5 methods with dispersion agree on the sign, and span 0.27 eV, or 77% of r²SCAN+rVV10's value."}, {"quantity": "desorption energy of the by-product, which includes the surface's relaxation afterwards, with no barrier searched for", "eV": {"r²SCAN+rVV10": 0.46, "HSE06-D3(BJ)": 0.52, "optB88-vdW": 0.6, "rev-vdW-DF2": 0.39, "ωB97M-V": 0.53}, "agreement": "The slab's 5 methods with dispersion agree on the sign, and span 0.21 eV, or 46% of r²SCAN+rVV10's value."}], "states": [{"state": "saddle 2", "is": "a saddle", "energy_eV": 0.41, "lengths_Å": {"H107–C114": 1.46, "Hf110–O106": 2.19, "O106–H107": 1.2, "Hf110–C111": 2.61, "Hf110–C112": 3.32, "Hf110–C113": 3.89, "Hf110–C114": 3.64, "Hf110–C115": 2.93}, "angles_deg": {"O106–H107–C114": 168, "Hf110–C114–H107": 42, "H107–O106–Hf110": 104, "C111–Hf110–O106": 83, "C112–Hf110–O106": 72, "C113–Hf110–O106": 52, "C114–Hf110–O106": 46, "C115–Hf110–O106": 66}, "imaginary_wavenumber_per_cm": 900, "bonded_neighbours_Å": {"O106": "H107 1.20, Si71 1.63, Hf110 2.19", "H107": "O106 1.20", "Hf110": "O106 2.19, 8 C at 2.22 to 2.61", "C111": "H116 1.08, C115 1.40, C112 1.43, Hf110 2.61", "C112": "H117 1.08, C113 1.38, C111 1.43", "C113": "H118 1.08, C112 1.38, C114 1.43", "C114": "H119 1.08, C115 1.43, C113 1.43", "C115": "H120 1.08, C111 1.40, C114 1.43"}, "bader_charges_e": {"O106": -1.49, "H107": 0.49, "Hf110": 2.29, "C111": -0.22, "C112": -0.07, "C113": -0.06, "C114": -0.2, "C115": -0.12}, "gap_eV": {"r²SCAN+rVV10": 3.49, "HSE06-D3(BJ)": 4.3}, "dipole_e_Å": -0.23}, {"state": "the path's end", "is": "a minimum", "energy_eV": -0.81, "lengths_Å": {"H107–C114": 1.1, "Hf110–O106": 1.96, "O106–H107": 2.6, "Hf110–C111": 4.64, "Hf110–C112": 5.14, "Hf110–C113": 5.0, "Hf110–C114": 4.35, "Hf110–C115": 4.13}, "bonded_neighbours_Å": {"O106": "Si71 1.60, Hf110 1.96", "H107": "C114 1.10", "Hf110": "O106 1.96, C131 2.21, C135 2.21, C121 2.47, C125 2.47, C122 2.51, C124 2.52, C123 2.55", "C111": "H116 1.08, C115 1.35, C112 1.46", "C112": "H117 1.08, C113 1.35, C111 1.46", "C113": "H118 1.08, C112 1.35, C114 1.49", "C114": "H119 1.10, H107 1.10, C113 1.49, C115 1.50", "C115": "H120 1.08, C111 1.35, C114 1.50"}, "bader_charges_e": {"O106": -1.52, "H107": 0.05, "Hf110": 2.34, "C111": -0.05, "C112": -0.04, "C113": -0.05, "C114": 0.0, "C115": -0.06}, "gap_eV": {"r²SCAN+rVV10": 3.94, "HSE06-D3(BJ)": 4.74}, "dipole_e_Å": -0.07}, {"state": "the surface after the step", "is": "a minimum", "lengths_Å": {"Hf110–O106": 1.95}, "bonded_neighbours_Å": {"O106": "Si71 1.60, Hf110 1.95", "Hf110": "O106 1.95, C131 2.20, C135 2.21, C125 2.48, C121 2.49, C122 2.52, C124 2.52, C123 2.54"}, "bader_charges_e": {"O106": -1.51, "Hf110": 2.35}, "gap_eV": {"r²SCAN+rVV10": 4.74, "HSE06-D3(BJ)": 5.65}, "band_edges_from_the_vacuum_eV": {"r²SCAN+rVV10": {"highest_filled": -6.16, "lowest_empty": -1.42}, "HSE06-D3(BJ)": {"highest_filled": -6.71, "lowest_empty": -1.06}}, "dipole_e_Å": 0.0}]}], "rates": {"about": "Rates are by transition-state theory, from each named method's energies on r²SCAN+rVV10's structures, with a value for each temperature. The spread is the range of the methods' logarithms. rev-vdW-DF2 and optB88-vdW are close kin, so their agreement shows little. Gases are ideal, with their translation, rigid rotation, symmetry number and spin. Calculated vibrations are r²SCAN+rVV10's harmonic ones, of the whole molecule and of the surface's light atoms that it engages. A small imaginary one counts as real, and any under 50 cm⁻¹ is raised to that. Estimated vibrations come from a rule of ours, which turns a gas's rigid motions into soft vibrations and is fitted to calculated ones, so their prefactors are only typical ones. On 919 calculated states, most of them outside that fit, it misses the free energy's thermal part by 12% on average (about 13-fold in a rate at 280 °C), and by far more with bulky ligands, so it's shifted to match a like calculated state where there is one. Every site is taken to cover 0.2 nm², to match the calculated one, to ignore its neighbours and to trap each molecule that strikes it while it's empty. Desorption follows from that by detailed balance. “At once” marks a constant over kT/h, about 10¹³ s⁻¹, where this theory fails and no spread is given. A reaction's rate is how fast an unreacted site is converted for good, if that were its only reaction. A product can fall back until its by-product leaves, or until a further step uses it up, which is assumed to take a second. Only the time that a site spends unreacted is counted, so a rate can exceed that step's. The rate includes the wait for a molecule, so it can't exceed the collisions, and methods that all reach that limit may still differ on the barrier. Tunnelling, other conformers and a weakly bound molecule's free gliding are left out, so the spread isn't the whole error. These are single steps on an ideal face, and not rates of growth.", "celsius": [150, 250, 350, 450], "gas_pressure_Pa": 10, "log10_collisions_with_a_site_per_second": [4.1, 4.1, 4.1, 4.0], "the_whole_molecule": {"vibrations": "calculated", "entropy_of_adsorption_J_per_mol_K_at_250_C_and_1_bar": -193, "desorption": {"log10_prefactor_per_second_at_250_C": 18.0, "arrhenius_activation_energy_eV_at_250_C": {"r²SCAN+rVV10": 0.63, "rev-vdW-DF2": 0.55, "optB88-vdW": 0.81, "HSE06-D3(BJ)": 0.76, "ωB97M-V": 0.71}, "log10_rate_constant_per_second": {"r²SCAN+rVV10": [10.4, 11.9, 12.9, "at once"], "rev-vdW-DF2": [11.3, 12.6, "at once", "at once"], "optB88-vdW": [8.3, 10.1, 11.4, 12.3], "HSE06-D3(BJ)": [8.9, 10.7, 11.8, 12.6], "ωB97M-V": [9.5, 11.2, 12.2, 13.0], "spread": [3.0, 2.5, null, null]}}, "log10_share_of_sites_taken_if_it_did_not_react": {"r²SCAN+rVV10": [-6.3, -7.8, -8.8, -9.5], "rev-vdW-DF2": [-7.2, -8.5, -9.4, -10.0], "optB88-vdW": [-4.1, -6.0, -7.3, -8.2], "HSE06-D3(BJ)": [-4.8, -6.6, -7.8, -8.6], "ωB97M-V": [-5.4, -7.1, -8.2, -9.0], "spread": [3.1, 2.5, 2.1, 1.8]}}, "reactions": [{"equation": "O–H* + HfCp₂Me₂ → O–Hf(C₅H₅)₂Me* + CH₄", "vibrations": "calculated", "over_its_transition_state_from_the_bound_molecule": {"log10_prefactor_per_second_at_250_C": 11.1, "arrhenius_activation_energy_eV_at_250_C": {"r²SCAN+rVV10": 0.35, "rev-vdW-DF2": 0.36, "optB88-vdW": 0.35, "HSE06-D3(BJ)": 0.4, "ωB97M-V": 0.41}, "log10_rate_constant_per_second": {"r²SCAN+rVV10": [7.0, 7.8, 8.3, 8.7], "rev-vdW-DF2": [6.8, 7.6, 8.2, 8.6], "optB88-vdW": [6.9, 7.7, 8.3, 8.7], "HSE06-D3(BJ)": [6.3, 7.2, 7.9, 8.3], "ωB97M-V": [6.2, 7.1, 7.8, 8.2], "spread": [0.8, 0.7, 0.5, 0.5]}}, "log10_reverse_rate_constant_per_second": {"r²SCAN+rVV10": [-19.0, -13.7, -10.1, -7.4], "rev-vdW-DF2": [-19.0, -13.7, -10.1, -7.5], "optB88-vdW": [-19.9, -14.4, -10.7, -8.0], "HSE06-D3(BJ)": [-19.6, -14.1, -10.4, -7.8], "ωB97M-V": [-19.7, -14.2, -10.5, -7.8], "spread": [0.9, 0.7, 0.6, 0.6]}, "desorption_of_its_by_product": {"log10_prefactor_per_second_at_250_C": 12.4, "arrhenius_activation_energy_eV_at_250_C": {"r²SCAN+rVV10": 0.05, "rev-vdW-DF2": 0.05, "optB88-vdW": 0.11, "HSE06-D3(BJ)": 0.07, "ωB97M-V": 0.07}, "log10_rate_constant_per_second": {"r²SCAN+rVV10": [11.8, 11.9, 12.0, 12.0], "rev-vdW-DF2": [11.9, 12.0, 12.1, 12.1], "optB88-vdW": [11.1, 11.4, 11.5, 11.6], "HSE06-D3(BJ)": [11.6, 11.8, 11.9, 11.9], "ωB97M-V": [11.6, 11.8, 11.9, 11.9], "spread": [0.8, 0.6, 0.6, 0.5]}}, "log10_chance_that_a_colliding_molecule_reacts_before_it_leaves": {"r²SCAN+rVV10": [-3.4, -4.1, -4.5, -4.8], "rev-vdW-DF2": [-4.5, -5.0, -5.3, -5.5], "optB88-vdW": [-1.3, -2.4, -3.1, -3.6], "HSE06-D3(BJ)": [-2.6, -3.4, -4.0, -4.3], "ωB97M-V": [-3.3, -4.0, -4.5, -4.8], "spread": [3.2, 2.6, 2.2, 1.9]}, "log10_rate_per_site_per_second_if_it_were_the_only_reaction": {"r²SCAN+rVV10": [0.7, 0.0, -0.5, -0.8], "rev-vdW-DF2": [-0.4, -0.9, -1.2, -1.4], "optB88-vdW": [2.8, 1.7, 1.0, 0.4], "HSE06-D3(BJ)": [1.5, 0.7, 0.1, -0.3], "ωB97M-V": [0.8, 0.1, -0.4, -0.7], "spread": [3.2, 2.6, 2.2, 1.8]}}, {"equation": "O–H* + HfCp₂Me₂ → O–Hf(C₅H₅)Me₂* + CpH", "vibrations": "calculated and estimated", "over_its_transition_state_from_the_bound_molecule": {"log10_prefactor_per_second_at_250_C": 11.1, "log10_rate_constant_per_second": {"r²SCAN+rVV10": [-1.9, 0.6, 2.3, 3.5], "rev-vdW-DF2": [-1.8, 0.6, 2.3, 3.5], "optB88-vdW": [-1.0, 1.3, 2.9, 4.0], "HSE06-D3(BJ)": [-2.7, -0.1, 1.7, 3.0], "ωB97M-V": [-3.9, -1.0, 0.9, 2.3], "spread": [2.9, 2.3, 2.0, 1.7]}}, "log10_rate_per_site_per_second_if_it_were_the_only_reaction": {"r²SCAN+rVV10": [-8.2, -7.2, -6.5, -6.0], "rev-vdW-DF2": [-9.1, -7.9, -7.1, -6.5], "optB88-vdW": [-5.1, -4.7, -4.4, -4.2], "HSE06-D3(BJ)": [-7.5, -6.6, -6.0, -5.6], "ωB97M-V": [-9.3, -8.1, -7.2, -6.6], "spread": [4.2, 3.4, 2.8, 2.4]}}]}, "run_times": ["placing of the adsorbate's starts, by geometry alone: 8 s on 4 vCPUs (Intel Xeon).", "relaxations with a learned potential, and not DFT, 2 runs (138 atoms): 1 to 57 s each on one shared H100.", "anneals by molecular dynamics, and relaxations with a learned potential, and not DFT, 3 runs (127 to 138 atoms): 32 to 82 s each on one shared H100.", "search for poses with the learned potential PET-MAD-S 1.6.0 and D3 (138 atoms): 1,299 s on 16 vCPUs (AMD EPYC).", "r²SCAN+rVV10 relaxation, with the learned potential PET-MAD choosing the steps, 15 runs (109 to 138 atoms): 42 to 357 s each on 16 vCPUs (AMD EPYC, Intel Xeon).", "r²SCAN+rVV10 single point, with a search for lower electronic states, 17 runs (109 to 138 atoms): 48 to 526 s each on 16 vCPUs (AMD EPYC, Intel Xeon).", "r²SCAN+rVV10 relaxation of a molecule in the DFT code, with the learned potential PET-MAD choosing the steps (29 atoms): 43 s on 16 vCPUs (AMD EPYC).", "r²SCAN+rVV10 single point of a molecule in the DFT code, with a search for lower electronic states (29 atoms): 41 s on 16 vCPUs (AMD EPYC).", "search for the step's paths with the learned potential PET-MAD and D3(BJ), 2 runs (138 atoms): 3,348 to 3,545 s each on 32 vCPUs (AMD EPYC, Intel Xeon).", "first guesses at the step's saddles with the learned potential PET-MAD and D3(BJ), 2 runs (138 atoms): 446 to 521 s each on 16 vCPUs (AMD EPYC).", "searches for saddles and their ends with a learned potential, and not DFT, 6 runs (138 atoms): 35 to 273 s each on one shared H100.", "turning groups about their bonds, with no energies, 2 runs: 3 s each on 4 vCPUs (AMD EPYC).", "checks of the proposed structures with the learned potential PET-MAD and D3(BJ), 2 runs (138 atoms): 524 to 1,646 s each on 8 vCPUs (AMD EPYC).", "r²SCAN+rVV10 search for saddles and their ends in the DFT code, with the learned potential PET-MAD choosing the steps, 2 runs (138 atoms): 915 to 8,388 s each on 32 vCPUs (AMD EPYC, Intel Xeon).", "r²SCAN+rVV10 relaxation of a molecule in the DFT code, with the learned potential PET-MAD choosing the steps, 2 runs (5 to 11 atoms): 33 to 99 s each on 8 vCPUs (Intel Xeon).", "r²SCAN+rVV10 single point of a molecule in the DFT code, with a search for lower electronic states, 2 runs (5 to 11 atoms): 44 to 250 s each on 8 vCPUs (Intel Xeon).", "rev-vdW-DF2 single point of a molecule in the DFT code, with a search for lower electronic states (29 atoms): 24 s on 16 vCPUs (AMD EPYC).", "optB88-vdW single point of a molecule in the DFT code, with a search for lower electronic states (29 atoms): 30 s on 16 vCPUs (AMD EPYC).", "HSE06-D3(BJ) single point of a molecule in the DFT code, with a search for lower electronic states (29 atoms): 14 s on one H200.", "ωB97M-V single point of a molecule in the DFT code, with a search for lower electronic states (29 atoms): 17 s on one H200.", "rev-vdW-DF2 single point of a molecule in the DFT code, with a search for lower electronic states, 2 runs (5 to 11 atoms): 16 to 33 s each on 8 vCPUs (AMD EPYC).", "optB88-vdW single point of a molecule in the DFT code, with a search for lower electronic states, 2 runs (5 to 11 atoms): 16 to 34 s each on 8 vCPUs (AMD EPYC).", "HSE06-D3(BJ) single point of a molecule in the DFT code, with a search for lower electronic states, 2 runs (5 to 11 atoms): 17 to 39 s each on 8 vCPUs (AMD EPYC).", "ωB97M-V single point of a molecule in the DFT code, with a search for lower electronic states, 2 runs (5 to 11 atoms): 40 to 212 s each on 8 vCPUs (AMD EPYC, Intel Xeon).", "rev-vdW-DF2 single point, with a search for lower electronic states, 2 runs (109 to 138 atoms): 34 to 125 s each on 16 vCPUs (AMD EPYC).", "optB88-vdW single point, with a search for lower electronic states, 2 runs (109 to 138 atoms): 43 to 70 s each on 16 vCPUs (AMD EPYC, Intel Xeon).", "HSE06-D3(BJ) single point, with a search for lower electronic states (109 atoms): 16 s on one H200.", "ωB97M-V single point, with a search for lower electronic states (109 atoms): 32 s on one H200.", "rev-vdW-DF2 single points on 4 structures in the DFT code, with a search for lower electronic states (138 atoms): 177 s on 16 vCPUs (AMD EPYC).", "optB88-vdW single points on 4 structures in the DFT code, with a search for lower electronic states (138 atoms): 176 s on 16 vCPUs (AMD EPYC).", "HSE06-D3(BJ) single points on 4 structures in the DFT code, with a search for lower electronic states (138 atoms): 78 s on one H100.", "ωB97M-V single points on 4 structures in the DFT code, with a search for lower electronic states (138 atoms): 153 s on one H100.", "r²SCAN+rVV10 search for saddles and their ends in the DFT code, with the learned potential PET-MAD choosing the steps, 2 runs (138 atoms): 2,141 to 2,161 s each on 16 vCPUs (Intel Xeon).", "rev-vdW-DF2 single points on 5 structures in the DFT code, with a search for lower electronic states (138 atoms): 231 s on 16 vCPUs (AMD EPYC).", "optB88-vdW single points on 5 structures in the DFT code, with a search for lower electronic states (138 atoms): 365 s on 16 vCPUs (Intel Xeon).", "HSE06-D3(BJ) single points on 5 structures in the DFT code, with a search for lower electronic states (138 atoms): 1,531 s on 16 vCPUs (Intel Xeon).", "ωB97M-V single points on 5 structures in the DFT code, with a search for lower electronic states (138 atoms): 3,603 s on 16 vCPUs (AMD EPYC).", "r²SCAN+rVV10 force constants by finite differences in the DFT code, 18 runs (29 to 138 atoms): 140 to 1,617 s each on 16 vCPUs (AMD EPYC, Intel Xeon).", "HSE06-D3(BJ) single point, with a search for lower electronic states (138 atoms): 415 s on 16 vCPUs (Intel Xeon).", "ωB97M-V single point, with a search for lower electronic states (138 atoms): 572 s on 16 vCPUs (AMD EPYC).", "r²SCAN+rVV10 force constants by finite differences in the DFT code (5 atoms): 181 s on 8 vCPUs (Intel Xeon)."]}